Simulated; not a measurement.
{"formula": "ZnSiN2", "space_group": "Pna2_1", "property": "Raman spectrum", "method": {"name": "harmonic modes at Γ, from force constants, Born charges and Raman tensors by perturbation theory in r²SCAN, with Placzek's formula for a powder's areas at 532 nm and 300 K, off resonance", "program": "The DFT code, with our own scripts for the modes, their symmetries and their areas", "known_error": "In our tests on 40 insulators, half of 110 measured Raman lines were met within 1.4%, and nine in ten within 7%; the line of largest area was the one that is measured strongest in 8 of 10 crystals (whose spectra we took from memory), and no efficiency was set against a measured one."}, "notes": ["Strongest means of largest area. Widths aren't calculated, and a narrow line may stand taller.", "Stability away from Γ wasn't calculated.", "The remaining notes are on the crystal's structure and ground state.", "The gap in r²SCAN is typically 20 to 30% too narrow, by our tests."], "values": {"lines_allowed_by_symmetry": 45, "strongest_line_cm-1": 648, "strongest_line_percent_of_area": 19, "strongest_line_efficiency_1e-9_per_cm_per_sr": 8.1, "total_efficiency_1e-9_per_cm_per_sr": 44, "lines": [{"frequency_cm-1": 145, "symmetry": "A1", "area_percent_of_strongest": 20, "kinetic_energy_and_motion": "Zn 93%"}, {"frequency_cm-1": 252, "symmetry": "B1", "area_percent_of_strongest": 21, "kinetic_energy_and_motion": "Zn 45%, Si 34%, N 21%"}, {"frequency_cm-1": 267, "symmetry": "A1", "area_percent_of_strongest": 45, "kinetic_energy_and_motion": "Zn 45%, Si 33%, N 22%"}, {"frequency_cm-1": 303, "symmetry": "A1", "area_percent_of_strongest": 49, "kinetic_energy_and_motion": "Si 64%, N 30%"}, {"frequency_cm-1": 380, "symmetry": "A2", "area_percent_of_strongest": 59, "kinetic_energy_and_motion": "Si 50%, N 38%"}, {"frequency_cm-1": 488, "symmetry": "A1", "area_percent_of_strongest": 44, "kinetic_energy_and_motion": "N 68%, Si 29%"}, {"frequency_cm-1": 540, "symmetry": "A1", "area_percent_of_strongest": 22, "kinetic_energy_and_motion": "N 68%, Si 31%"}, {"frequency_cm-1": 648, "symmetry": "A1", "area_percent_of_strongest": 100, "kinetic_energy_and_motion": "N 98%"}, {"frequency_cm-1": 765, "symmetry": "A2", "area_percent_of_strongest": 26, "kinetic_energy_and_motion": "N 60%, Si 40%; stretches Si–N"}, {"frequency_cm-1": 946, "symmetry": "B1", "area_percent_of_strongest": "<1", "kinetic_energy_and_motion": "N 82%, Si 17%; stretches Si–N"}], "other_lines_cm-1": [148, 154, 166, 181, 181, 182, 194, 197, 289, 316, 387, 440, 452, 457, 482, 509, 523, 542, 563, 575, 583, 623, 638, 685], "optical_modes_by_where_symmetry_allows_them": {"Raman": "12A2", "Raman and infrared": "11A1 + 11B1 + 11B2"}, "mean_electronic_permittivity": 4.8}, "structure": {"cell": {"a": 5.235, "b": 6.254, "c": 5.022}, "sites": [["Zn", "4a", 0.0837, 0.1245, 0], ["Si", "4a", 0.0727, 0.6251, 0.0009], ["N", "4a", 0.0555, 0.5988, 0.3468], ["N", "4a", 0.1077, 0.1519, 0.4055]], "relaxed_in": "r²SCAN", "starting_structure": "a calculated one from the Materials Project"}, "ground_state": {"method": "r²SCAN", "program": "dft", "energy_above_hull_meV_per_atom": 0, "magnetic_order": "none"}, "notes_on_the_results": {"notes": ["Of the 45 lines, 10 are described in full, and 11 of the highest aren't listed at all. What is described has about 72% of the area, and takes in the 8 strongest.", "Polar modes are given at their transverse frequencies, with only the Raman area that is scattered near those. Their longitudinal and oblique waves scatter at other frequencies, up to 1022 cm⁻¹, and are left out of the lines, the total and the shares."]}, "run_times": {"this_property": ["r²SCAN DFPT Γ-point phonons, permittivity and Born charges with their ground state (16 atoms, 72 k-points, 288-point k-mesh for the field's response in a reduced basis): 5.5 min on 16 vCPUs (AMD EPYC).", "r²SCAN DFPT Raman tensors and χ⁽²⁾ with their ground state, 2 runs (16 atoms): 14 min (3×3×3 k-mesh, 6×6×6 k-mesh for the field's response in a reduced basis) and 16 min (80 k-points, 288-point k-mesh for the field's response in a reduced basis) on 16 vCPUs (AMD EPYC).", "Together these used 9.3 vCPU-hours."]}}